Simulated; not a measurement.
{"formula": "Zr4AlGeC2", "space_group": "P-6m2", "property": "electric field gradients and quadrupole couplings", "method": {"name": "r²SCAN", "program": "dft", "known_error": "In our tests on 74 crystals, 83 quadrupole couplings of various elements lay typically 10% from the measured ones, and within 25% four times in five, though small ones can be far off."}, "notes": ["The gradients are for atoms at rest. Vzz is the tensor's principal value of largest size. A coupling is the size of eQVzz/h, for the isotope's tabulated quadrupole moment Q (Stone, IAEA, INDC(NDS)-0833, 2021). A site's number counts its element's sites in the structure's order.", "At Zr1, Zr2, Ge and C, a coarser mesh of k-points may change the gradient by up to a quarter, or by 0.04 × 10²¹ V/m² where it is small."], "structure": {"cell": {"a": 3.331, "c": 14.131}, "sites": [["Zr", "2g", 0, 0, 0.3459], ["Zr", "2h", "1/3", "2/3", 0.1666], ["Al", "1a", 0, 0, 0], ["Ge", "1d", "1/3", "2/3", 0.5], ["C", "2i", "2/3", "1/3", 0.2565]], "relaxed_in": "r²SCAN", "starting_structure": "a calculated one from the Open Quantum Materials Database"}, "values": {"sites": {"Zr1": {"Vzz_1e21_V_per_m2": 1.72, "asymmetry": 0.0, "isotope": "91Zr", "quadrupole_coupling_size_MHz": 7.34, "highest_NQR_line_MHz": 2.2}, "Zr2": {"Vzz_1e21_V_per_m2": 3.8, "asymmetry": 0.0, "isotope": "91Zr", "quadrupole_coupling_size_MHz": 16.2, "highest_NQR_line_MHz": 4.85}, "Al": {"Vzz_1e21_V_per_m2": -5.24, "asymmetry": 0.0, "Vzz_axis": "along c", "isotope": "27Al", "quadrupole_coupling_size_MHz": 18.6, "highest_NQR_line_MHz": 5.57}, "Ge": {"Vzz_1e21_V_per_m2": -22.5, "asymmetry": 0.0, "isotope": "73Ge", "quadrupole_coupling_size_MHz": 107, "highest_NQR_line_MHz": 17.8}, "C": {"Vzz_1e21_V_per_m2": 0.15, "asymmetry": 0.0}}}, "ground_state": {"method": "r²SCAN", "program": "dft", "energy_above_hull_meV_per_atom": 84, "magnetic_order": "none"}, "notes_on_the_results": {"notes": ["By Löwdin's projections, Al's p orbital along the axis of Vzz holds 1.05 electrons, and the two across it 0.65 each on average. These counts move charge from anions to cations, so they compare only between sites with like neighbours, and to about 0.03 electron. In our tests such counts followed large changes of a gradient, but not always those of about 10%."]}, "run_times": {"this_property": ["r²SCAN single point with electric field gradients (8 atoms, 3,750 k-points): 12 s on 16 vCPUs (AMD EPYC).", "r²SCAN single point with electric field gradients (8 atoms, 1,805 k-points): 24 s on 4 vCPUs (AMD EPYC).", "r²SCAN single point (8 atoms, 900 k-points): 21 s on 4 vCPUs (AMD EPYC).", "Together these used 6.2 vCPU-minutes."]}}